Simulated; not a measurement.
{"formula": "Ca2PtGe2Si", "space_group": "Fmmm", "property": "orbital make-up of the electronic states", "method": {"name": "r²SCAN, with Löwdin's projections of the states", "program": "our DFT code", "known_error": "In our tests on 61 crystals, our DFT code and VASP agreed within 0.05 eV on a centre and 1 point on a share nine times in ten, but another choice of orbitals often changes a share by 10 to 60% of itself, and typically moves a centre by 0.1 eV, or by 0.3 for an early metal's d and 0.7 for a metal's p."}, "notes": ["Our DFT code projects the states on free atoms' orbitals, made orthogonal by Löwdin's method, and our own script averages over energy, so counts and shares are approximate.", "A shell's centre is the mean energy of the middle 80% of its filled states, over all its element's atoms, and its marks are the means around their 10% and 90% points. Its count includes its share of the bonds, so a formally empty shell has one too.", "Energies are from the Fermi level, and states are counted down to −12 eV, or −17 for Ge 4s, Ge 4p and Si 3p. A shell may have gaps between its marks, so its centre is a mean and needn't be a level. Weight in a distant band can pull a mark far out, and the centre too.", "Densities of states are of both spins, and are converged to about 5%, except beside narrow peaks and in dips. Those at the Fermi level are averaged over about 0.1 eV, so beside a steep edge they take in its tail.", "The rest of the states lies in shells that aren't named, such as most elements' outer s, or in no orbital, as between the atoms. Most metals' empty p shells aren't projected on, so their neighbours' counts and shares take in part of that weight.", "The empty d shell of Ca is projected on for the shares, and not for the counts.", "The d shell of Ca is wide enough to take in part of the neighbours' states, so its weight at the Fermi level can be too high.", "These states are calculated without spin–orbit coupling, which would split Pt 5d."], "structure": {"cell": {"a": 8.33, "b": 8.619, "c": 14.447}, "sites": [["Ca", "8f", 0.25, 0.25, 0.25], ["Ca", "8h", 0, 0.2415, 0], ["Pt", "8i", 0, 0, 0.1708], ["Ge", "16n", 0.2464, 0, 0.4144], ["Si", "8i", 0, 0, 0.3307]], "relaxed_in": "r²SCAN", "starting_structure": "a calculated one from the Open Quantum Materials Database"}, "values": {"filled_shells": {"Pt 5d": {"electrons_per_atom": 9.2, "centre_eV": -3.44, "lower_mark_eV": -5.1, "upper_mark_eV": -1.8}, "Ge 4s": {"electrons_per_atom": 1.5, "centre_eV": -8.86, "lower_mark_eV": -11.1, "upper_mark_eV": -3.1}, "Ge 4p": {"electrons_per_atom": 3.3, "centre_eV": -2.97, "lower_mark_eV": -6.9, "upper_mark_eV": -0.6}, "Si 3p": {"electrons_per_atom": 3.2, "centre_eV": -3.2, "lower_mark_eV": -7.4, "upper_mark_eV": -0.7}}, "states_at_the_fermi_level_per_eV_per_atom": 0.34, "mean_states_per_eV_per_atom_in_ranges_from_the_fermi_level": {"−1.5 to 0 eV": 0.48, "−0.3 to 0 eV": 0.38, "0 to 0.3 eV": 0.28, "0 to 1.5 eV": 0.26}, "shares_at_the_fermi_level_percent": {"Ge 4p": 33, "Ca 3d": 25, "Si 3p": 20, "Pt 5d": 11, "Ge 4s": 1, "the rest": 10}, "states_at_the_fermi_level_per_eV_per_atom_of_its_element": {"Ca 3d": 0.25, "Pt 5d": 0.21, "Ge 4s": 0.007, "Ge 4p": 0.34, "Si 3p": 0.41}}, "ground_state": {"method": "r²SCAN", "program": "our DFT code", "energy_above_hull_meV_per_atom": 8, "magnetic_order": "none"}, "notes_on_the_results": {"notes": ["Within 1.5 eV of the Fermi level the density of states, per eV and atom and averaged over about 0.1 eV, is highest (0.70) at −1.35 eV. It stays above half of that from −2.48 to −0.08 eV, which reaches beyond those 1.5 eV. Within 1.5 eV of the Fermi level it is lowest (0.13) at +0.75 eV."]}, "run_times": {"this_property": ["Our DFT code, r²SCAN single point with density of states, 2 runs (12 atoms, 7×7×7 k-mesh, 12×12×12 k-mesh for the density of states): 36 to 37 s each on 16 vCPUs (AMD EPYC).", "Of these, the runs added for the analysis of the shells (methods run: r²SCAN) used 9.6 vCPU-minutes.", "Of these, the runs added for the analysis of the Fermi level (methods run: r²SCAN) used 9.9 vCPU-minutes.", "A calculation may also rest on runs that weren't added for it."]}}